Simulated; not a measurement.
{"fragment": "CHOH", "formula": "CH2O", "face": "tetragonal WSi₂(112)", "about": "Part of a network of reactions for the thermal atomic layer deposition of WSi2 on itself. The slab was cut from the crystal at rev-vdW-DF2's lattice (a = 3.226, c = 7.858 Å), and is 8.4 Å thick, with its lowest 57% of atoms held and Si outermost. In rev-vdW-DF2 it had the lowest surface energy of 19 endings of 9 low-index faces that aren't polar, each in its smallest cell, at chemical potentials midway between those of the film's equilibria with its two neighbouring solids. In rev-vdW-DF2's tests of this slab with Cl, CO and an adatom, a finer k-mesh than the energies' moved an energy of adsorption by up to 0.005 eV (0.3%), a wider cell (where the site was the same) by 0.04 eV (2.4%), and more held layers by 0.09 eV (5.5%), where the percentages are of those energies' mean size. Its outer atoms shift off their symmetric places, in patterns that lie within 0.02 eV a cell of one another. The film is taken to be this form of the crystal, though it may grow in another, or be amorphous.", "method": "Plane-wave PAW DFT. rev-vdW-DF2 made the structures and vibrations, from starts that learned potentials proposed, and r²SCAN+rVV10, optB88-vdW and RPBE are single points on those structures. optB88-vdW is close kin to rev-vdW-DF2, so their agreement shows little, and RPBE has no dispersion, so it binds large fragments too weakly. A star marks what is adsorbed. Each fragment is alone in its cell on a clean face, where a film that grows is crowded and rough. Energies are electronic, with no zero-point energy unless they say so. The slab is W24Si60, with its lowest 48 atoms held, in a cell of 1.24 nm² by 25 Å, with a dipole correction. Its k-mesh is 2×2 shifted for structures and 3×3 for energies, which are extrapolated from a Gaussian smearing of 0.2 eV. Each energy had a search for lower electronic states. rev-vdW-DF2's also tested for a magnet, and the other methods have spin only where it found one. Free molecules and solids were relaxed in rev-vdW-DF2 too, in cells and meshes of their own, and each method has one cutoff for them and the slab. Atoms count as bonded within 1.22 times the sum of their covalent radii plus 0.1 Å, and hollows of different stacking aren't told apart. Wavenumbers are with the slab held still, so by the reduced mass the stretch of a bond to one of its atoms is too low, by up to about half where that atom is much the lighter.", "search": "The learned potential PET-MAD relaxed 40 starts, which were made by docking it at random sites. It then tried 16 changes to the lowest. Another learned potential relaxed 96 more starts. DFT relaxed 5 of the proposed structures.", "known_errors": ["Against 9 binding energies of H, O and small molecules on Ru, Rh and Ir, derived from measurements, the mean absolute error was 0.33 eV (29% of the mean size) in rev-vdW-DF2, 0.49 (43%) in r²SCAN+rVV10, 0.33 (29%) in optB88-vdW and 0.29 (25%) in RPBE. In rev-vdW-DF2, all of them were too strong. RPBE's error is mostly that of NH₃ and two alkanes, which it binds too weakly or not at all. In rev-vdW-DF2, 7 differences between them of over 0.2 eV (0.61 on average) were 25% off, and 100% had the right sign. So rev-vdW-DF2 missed our pass mark (0.2 eV and 25%, with differences under 50% off and 85% right in sign). Trends between faces are barely tested. No measured case had a halogen, a precursor or a large ligand, or was on Mo or a compound.", "A random 75 early fragments were searched again, about three times as hard and from another seed. In rev-vdW-DF2 that found a state over 0.1 eV lower (3% of a mean formation energy) in 6 of them, by at most 0.8 eV. The larger ones among them had had about 50 to 65 starts on PET-MAD, where later ones have 112."], "formation_energy_eV": {"reaction": "CH4(g) + H2O(g) → CHOH* + 2 H2(g)", "rev-vdW-DF2": 1.29, "r²SCAN+rVV10": 1.36, "optB88-vdW": 1.28, "RPBE": 1.92, "range": "0.64 eV, 44% of their mean size (0.08 eV without RPBE)", "signs": "agree"}, "in_rev-vdW-DF2": {"bonded": "C to 2 Si", "bonds_to_the_slab_Å": {"C1–Si(s)": [1.93, 1.99]}, "own_bonds_Å": {"C1–H2": 1.1, "C1–O3": 1.39, "O3–H4": 0.98}, "bader_charge_e": -1.07, "bader_charges_e": {"C1": -0.6, "H2": 0.06, "O3": -1.06, "H4": 0.53}, "work_function_eV": {"clean": 4.63, "with_it": 4.66}, "largest_move_of_a_slab_atom_Å": 0.52, "wavenumbers_cm-1": "120 162 309 377 467 535 821 1035 1158 1331 2944 3436", "poses_and_their_eV_above_it_on_the_structures_mesh": [["C to 2 Si", 0.0], ["C to 2 Si", 0.18], ["C to 2 Si", 0.25], ["C to 1 Si and 1 W", 0.28], ["C to 1 Si and 1 W", 0.35]], "structure_Å": "C1 0.00 0.00 1.16; H2 -0.41 -0.77 1.84; O3 0.11 1.19 1.87; H4 0.48 1.88 1.26; Si(s) -1.20 -0.23 -0.41; Si(s) 1.39 -0.76 0.06"}, "doubts": ["Some of these results are doubtful; see the notes after them."], "notes_on_the_results": {"doubts": ["It moves distant atoms of the slab by up to 0.43 Å, so its energy may include a change of the face itself."]}, "run_times": ["a search for a fragment's poses with the learned potential PET-MAD (88 atoms): 154 s on 16 vCPUs (AMD EPYC).", "relaxations with a learned potential, and not DFT (88 atoms): 9 s on one shared H100.", "rev-vdW-DF2 relaxation of a slab, 6 runs (84 to 88 atoms): 26 to 206 s each on 16 vCPUs (AMD EPYC).", "rev-vdW-DF2 single point on a slab, with a search for lower electronic states, 3 runs (84 to 88 atoms): 16 to 286 s each on 16 vCPUs (AMD EPYC).", "r²SCAN+rVV10 single point on a slab, with a search for lower electronic states, 2 runs (84 to 88 atoms): 82 to 183 s each on 16 vCPUs (AMD EPYC).", "optB88-vdW single point on a slab, with a search for lower electronic states, 2 runs (84 to 88 atoms): 29 to 71 s each on 16 vCPUs (AMD EPYC).", "RPBE single point on a slab, with a search for lower electronic states, 2 runs (84 to 88 atoms): 19 to 38 s each on 16 vCPUs (AMD EPYC).", "rev-vdW-DF2 force constants of an adsorbate by finite differences in the DFT code (88 atoms): 362 s on 16 vCPUs (AMD EPYC)."]}